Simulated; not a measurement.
{"what": "Modifying a surface, as before an etch: added Cl, on bare 4H-SiC(11-20)", "coverage": "8 Cl atoms in the cell, which is 7.5 per nm², or 4 for each (1×1) cell of the unreconstructed face", "series": "The coverage changes, through 2, 4, 8, 12, 16 and 20 in the cell.", "method": "Plane-wave PAW DFT in our DFT code, with a smooth cutoff centred on 570 eV, a Γ-centred 3×3 mesh, a dipole correction, and Gaussian smearing of 0.02 eV, extrapolated to zero. Slabs and gases were relaxed in r²SCAN+rVV10. RPBE, rev-vdW-DF2 and HSE06 are single points on the r²SCAN+rVV10 structures and lattice, and of those only rev-vdW-DF2 has dispersion. The cell keeps the untreated lattice, so a modified layer can be strained. Energies have no zero-point, thermal or spin–orbit terms, and none is a barrier. Each slab's energy had a search for lower electronic states, spin-polarised ones included (a lighter one in HSE06). Each gas is the lowest of a few shapes, in each functional's own lowest spin, which needn't be the measured ground state.", "starting_surface": "C₅₆Si₅₆, over 107.2 Å². The slab was cut from the bulk crystal, with 7 atomic layers and a bare, relaxed back. The lowest 3 are held. The best arrangements from annealing with the learned potential PET-MAD-S were at most 0.01 eV lower in DFT.", "search": "Basin hopping with short anneals, on the learned potentials PET-MAD-XS and PET-MAD-S (1.6), which have no spin, tried 8,728 structures, with the added atoms on the surface, in its bonds and beneath it. From the lowest, 400 more were tried on another learned potential. The lowest structures at a neighbouring coverage (after a further search) and with other added elements were also tried here, first on a learned potential. The surface's own atoms could move, but none was added or lost. A structure didn't count if a molecule had come off, if two like added atoms had bonded, if one lay among the held atoms, or if it stood over 6 Å above the starting top. DFT calculated 20 of them and relaxed 6, with PET-MAD-S choosing the optimiser's steps. DFT ranked them without spin, apart from the few that had a search for lower states, and then tried 8 of the others again with spin. The lowest in this cell needn't be the real surface's form, nor one that it can reach.", "known_errors": "This kind's check against measurements passed for structures, and missed for energies and levels. In r²SCAN+rVV10, 25 bond lengths of adatoms on metals, Si and Ge were off by a mean 1.3% (0.03 Å), and the commonest site was right in all 30 layers, though for I on Ni(100) the lowest structure was a rebuilt one, and not the measured overlayer. It overbound H, O, Cl and I on metals by a mean 12% of the bond to the free atom (0.41 eV in 14 cases, against a mark of 8%), and by 28% in the four with a halogen. On those 14, rev-vdW-DF2 erred by 12% and RPBE by 5%. They take the lowest calculated coverage, which can be below the measured one. In r²SCAN+rVV10, eight changes of a work function, ionisation energy or electron affinity were off by a mean 38% (0.51 eV, against a mark of 25%), and 11 of 12 measured signs were right. The largest error was 87% (2.6 eV), for O on diamond, where the search found a rebuilt layer that the real surface needn't have. No binding energy was checked on a semiconductor. Against nine measured enthalpies of reactions among main-group gases, the bare electronic energies were off by a mean 2% (0.16 eV) in r²SCAN+rVV10, 8% in RPBE, 5% in rev-vdW-DF2 and 2% in HSE06. Against four of tungsten's fluorides, which also lack spin–orbit coupling, r²SCAN+rVV10 overbound by a mean 7% (0.9 eV). Removal energies haven't been checked against measurements, and aren't etch rates. They can jump by several eV between coverages, with how well the hole heals. Of about 1,600 whose remaining atoms another calculation also reached, a fifth were over 10% lower with the rest in its lowest known form. RPBE's removal energies can be far below the others'. In one test each on Si, TiN and HfO₂, relaxing the slabs in RPBE at its own volume raised them by 1, 5 and 19% (up to 0.65 eV), which closed under a fifth of that difference. A second search, twice as hard and from another seed, ended over 0.05 eV a cell above or below the first in 3 of 78 plain overlayers, and in 33 of 76 rebuilt layers. Those 33 differed by a median 3% of the mean reaction energy (0.04 eV), and four by over 10%. On the same structures and one k-point, VASP differed from our DFT code by a mean 0.7% in both 173 reaction energies (0.01 eV) and 100 removal energies (0.03 eV).", "lowest_structure_in_r²SCAN+rVV10": "The added atoms lie on the surface, and break none of its back bonds.", "reaction_energies_eV (negative is downhill)": [{"reaction": "1/2 Cl₂(g) → Cl(surface)", "mean_from_the_starting_surface": {"r²SCAN+rVV10": -2.42, "RPBE": -1.69, "rev-vdW-DF2": -2.08, "HSE06": -2.06}, "methods_on_its_sign": "they agree", "mean_from_4_to_8_in_the_cell": {"r²SCAN+rVV10": -2.39, "RPBE": -1.57, "rev-vdW-DF2": -2.0, "HSE06": -2.01}}, {"reaction": "Cl(g) → Cl(surface)", "mean_from_the_starting_surface": {"r²SCAN+rVV10": -3.73, "RPBE": -2.98, "rev-vdW-DF2": -3.49, "HSE06": -3.36}, "methods_on_its_sign": "they agree"}, {"reaction": "HCl(g) → Cl(surface) + 1/2 H₂(g)", "mean_from_the_starting_surface": {"r²SCAN+rVV10": -1.46, "RPBE": -0.78, "rev-vdW-DF2": -1.21, "HSE06": -1.08}, "methods_on_its_sign": "they agree"}], "taking_off_an_atom": {"about": "The energy to take one atom of the surface into the gas, alone or with ligands from within 5 Å. PET-MAD-S ranked up to 12 unlike atoms that have enough within that reach, mostly with only their own and the nearest others, and DFT relaxed what the easiest of those left behind. That had no further search, so each value is an upper bound on its reaction's energy in this cell. A lone atom was taken from a modified site. Bonds and moves are net changes, since a like atom can drop into the hole. Only these products were tried.", "from_this_surface": [{"leaves_as": "SiCl(g)", "its_unpaired_electrons_in_r²SCAN+rVV10": 1, "energy_eV": {"r²SCAN+rVV10": 4.71, "RPBE": 2.47, "rev-vdW-DF2": 3.58, "HSE06": 3.9}, "methods_on_the_sign": "they agree", "bonds_cut": {"C–Si": 3}, "net_bonds_gained_by_the_rest": {"Si–Si": 1, "C–C": 2, "C–Si": -2}, "its_ligands": "It had 1 of its 1 ligand already.", "atoms_tried": 3, "largest_move_of_the_rest_Å": 2.28}, {"leaves_as": "SiCl₄(g)", "its_unpaired_electrons_in_r²SCAN+rVV10": 0, "energy_eV": {"r²SCAN+rVV10": 4.35, "RPBE": 1.02, "rev-vdW-DF2": 2.86, "HSE06": 2.92}, "methods_on_the_sign": "they agree", "bonds_cut": {"C–Si": 3, "Si–Cl": 3}, "net_bonds_gained_by_the_rest": {"Si–Si": 1, "C–C": 2, "C–Si": -2}, "its_ligands": "It had 1 of its 4 ligands, and took 3 from other atoms.", "atoms_tried": 4, "largest_move_of_the_rest_Å": 2.37}, {"leaves_as": "CCl₄(g)", "its_unpaired_electrons_in_r²SCAN+rVV10": 0, "energy_eV": {"r²SCAN+rVV10": 9.27, "RPBE": 5.86, "rev-vdW-DF2": 7.58, "HSE06": 7.87}, "methods_on_the_sign": "they agree", "bonds_cut": {"Si–Cl": 4, "C–Si": 3}, "net_bonds_gained_by_the_rest": {"Si–Si": 2}, "its_ligands": "It had none of its 4 ligands, and took 4 from other atoms.", "atoms_tried": 2, "largest_move_of_the_rest_Å": 0.52}], "from_the_starting_surface": [{"leaves_as": "Si(g)", "its_unpaired_electrons_in_r²SCAN+rVV10": 2, "energy_eV": {"r²SCAN+rVV10": 7.31, "RPBE": 6.17, "rev-vdW-DF2": 6.78, "HSE06": 7.17}, "methods_on_the_sign": "they agree", "bonds_cut": {"C–Si": 3}, "net_bonds_gained_by_the_rest": {"C–C": 2, "C–Si": -2}, "atoms_tried": 3, "largest_move_of_the_rest_Å": 2.42, "with_the_rest_in_its_lowest_known_form": {"about": "Another calculation reached a lower structure of the remaining atoms, by taking SiS off the surface with added S (1 in the cell). Getting there from this one may take several hops, which weren't calculated.", "energy_eV": {"r²SCAN+rVV10": 7.08, "RPBE": 5.91, "rev-vdW-DF2": 6.54, "HSE06": 6.98}}}]}, "the_modified_layer": {"about": "All in r²SCAN+rVV10, as means over each group. For the surface's own atoms, two numbers are the values before and after the modification. Bonds are judged by distance. A back bond joins two of the starting surface's atoms, other than H and terminal groups, and counts as broken once it's 25% longer or another atom has gone into it. ICOHP (more negative for a stronger covalent bond, and not a bond energy) and the bond order ICOBI come from our DFT code's own, still provisional projection, and compare only between bonds of the same elements. Bader's charges are left out where their basins are in doubt. Löwdin's depend on the projection, and show only trends.", "added_atoms": [{"atoms": "8 Cl, bonded to 1 Si", "height_over_those_Å": 1.78, "Bader_charge_e": -0.76, "Löwdin_charge_e": -0.19, "Cl–Si": {"length_Å": 2.047, "ICOHP_eV": -7.74, "ICOBI": 0.89}}], "lowest_and_highest_added_atom_over_the_starting_top_Å": [1.7, 1.85], "mean_distance_to_the_nearest_like_added_atom_Å": {"Cl": 3.24}, "the_surface's_atoms": [{"atoms": "8 Si, bonded to 1 Cl of the added atoms", "rise_Å": 0.24, "Bader_charge_e": [2.75, 2.96], "change_of_Löwdin_charge_e": -0.04, "size_of_the_Hirshfeld_moment_μB": [0, 0.11], "back_bonds_an_atom": {"before": 3.0, "kept": 3.0}, "kept_back_bonds": {"to": "C", "length_Å": [1.792, 1.849], "ICOHP_eV": [-8.54, -7.48], "ICOBI": [1.036, 0.838]}}], "broken_back_bonds_in_the_cell": 0, "the_cell's_net_and_summed_absolute_moments_μB": {"after": [8.0, 7.9]}}, "levels_eV": {"about": "The edges are the highest filled and lowest empty levels on the mesh, from the vacuum over the top face. The whole slab's are often states of its untreated back, so the upper half's take only levels with a third or more of their weight above about the starting slab's middle, and can jump by 1 eV or more as a level crosses that share. They are a thin slab's, which may be surface states, and aren't the bulk's ionisation energy or electron affinity.", "edges": {"r²SCAN+rVV10": {"before": {"whole_slab": [-5.64, -4.63], "upper_half": [-5.64, -4.63]}, "after": {"whole_slab": [-6.36, -5.22], "upper_half": [-6.66, -5.22]}}, "HSE06": {"before": {"whole_slab": [-5.95, -4.39], "upper_half": [-5.95, -4.39]}, "after": {"whole_slab": [-6.75, -4.99], "upper_half": [-7.1, -4.99]}}}, "rise_of_the_vacuum_level_over_the_held_atoms'_potential": {"r²SCAN+rVV10": 0.59, "RPBE": 0.69, "rev-vdW-DF2": 0.63, "HSE06": 0.66}}, "other_structures": {"others_that_r²SCAN+rVV10_relaxed_to_within_0.01_to_0.2_eV_a_cell": 0, "some_with_other_sites_or_bonds (which needn't be the next lowest)": [{"r²SCAN+rVV10_energy_above_this_one_eV_a_cell": 1.8, "added_atoms": "7 Cl bonded to 1 Si; 1 Cl bonded to 2 Si. Broken bonds of the surface's own: 10. New ones: 7."}, {"r²SCAN+rVV10_energy_above_this_one_eV_a_cell": 2.01, "added_atoms": "5 Cl bonded to 1 Si; 3 Cl bonded to 1 C. Broken bonds of the surface's own: 0."}]}, "structure": {"about": "Relaxed in r²SCAN+rVV10, in Cartesian Å, and without its 64 deepest atoms.", "cell": [[10.652, 0.0, 0.0], [0.0, 10.068, 0.0], [0.0, 0.0, 29.0]], "added": ["Cl 4.75 5.65 13.14", "Cl 10.08 5.65 13.14", "Cl 0.58 0.61 13.14", "Cl 5.91 0.61 13.14", "Cl 8.03 8.15 12.99", "Cl 2.70 8.15 12.99", "Cl 2.63 3.12 12.99", "Cl 7.95 3.12 12.99"], "others": ["Si 10.60 10.06 11.30", "Si 5.39 5.02 11.30", "Si 0.06 5.02 11.30", "Si 5.27 10.06 11.30", "Si 7.12 7.54 11.26", "Si 1.79 7.54 11.26", "Si 8.87 2.50 11.26", "Si 3.54 2.50 11.26", "C 10.55 3.22 11.10", "C 5.44 8.25 11.10", "C 0.11 8.25 11.10", "C 5.22 3.22 11.10", "C 8.93 0.69 11.09", "C 3.61 0.69 11.09", "C 7.05 5.72 11.09", "C 1.73 5.72 11.09", "C 9.78 5.66 9.75", "C 4.46 5.66 9.75", "C 6.20 0.62 9.75", "C 0.87 0.62 9.75", "C 2.68 8.18 9.73", "C 8.01 8.18 9.73", "C 2.65 3.14 9.73", "C 7.98 3.14 9.73", "Si 4.45 7.54 9.72", "Si 0.89 2.51 9.72", "Si 9.77 7.54 9.72", "Si 6.21 2.51 9.72", "Si 2.63 10.05 9.71", "Si 7.96 10.05 9.71", "Si 2.70 5.02 9.71", "Si 8.02 5.02 9.71", "Si 10.64 10.06 8.20", "Si 5.31 10.06 8.20", "Si 0.02 5.02 8.20", "Si 5.34 5.02 8.20", "Si 1.78 7.54 8.19", "Si 7.11 7.54 8.19", "Si 3.55 2.50 8.19", "Si 8.88 2.50 8.19", "C 1.79 5.65 8.17", "C 7.12 5.65 8.17", "C 3.54 0.61 8.17", "C 8.86 0.61 8.17", "C 0.01 8.17 8.17", "C 5.33 8.17 8.17", "C 10.65 3.14 8.17", "C 5.32 3.14 8.17"]}, "run_times": ["r²SCAN+rVV10 relaxation of the starting surface in our DFT code, with other functionals' single points (112 atoms): 855 s on 16 vCPUs (Intel Xeon).", "r²SCAN+rVV10 relaxations of a gas in our DFT code, with other functionals' single points, 8 runs (1 to 5 atoms): 29 to 470 s each on 8 vCPUs (AMD EPYC).", "relaxations with the treatment undone, on the learned potential PET-MAD-S (1.6): 34 s on 16 vCPUs (AMD EPYC 9755).", "r²SCAN+rVV10 relaxations of the surfaces that products leave behind, in our DFT code, with other functionals' single points, 2 runs (111 to 118 atoms): 4,092 to 8,297 s each on 16 vCPUs (AMD EPYC, Intel Xeon).", "HSE06 single points in our DFT code, from r²SCAN+rVV10's states, 2 runs (112 to 120 atoms): 55 to 118 s each on one H100.", "basin hopping on the learned potentials PET-MAD-XS and PET-MAD-S (1.6), 3 runs (120 atoms): 1,749 to 2,565 s each on 16 vCPUs (AMD EPYC, Intel Xeon).", "random changes to structures, with no calculation, 2 runs: 7 to 9 s each on 4 vCPUs (AMD EPYC).", "relaxations with a learned potential, and not DFT, 5 runs (120 atoms): 1 to 30 s each on one shared H100.", "r²SCAN+rVV10 relaxations of a coverage's candidates in our DFT code, with other functionals' single points, 2 runs (120 atoms): 4,710 to 9,540 s each on 16 vCPUs (Intel Xeon, Intel Xeon Platinum 8488C).", "a look for atoms to remove, on the learned potential PET-MAD-S (1.6): 31 s on 16 vCPUs (AMD EPYC 9755)."]}